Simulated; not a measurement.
{"material": "amorphous Si₅₀N₃₄H₁₆ at 2.310 g/cm³", "family": "covalent amorphous films", "design": {"base": "Si", "second": "H", "second_percent": 16, "third": "N", "third_percent": 34, "fourth": null, "fourth_percent": 0, "packing": 88}, "nominal_atomic_percent": {"H": 16.0, "N": 34.0, "Si": 50.0}, "method": "One cell of this glass, which learned potentials quenched from the melt and DFT then relaxed. One cell's values scatter about the glass's. Springs hindered gas molecules from forming while it was hot, and where there is Si they also hinder any O from bonding to C or H. The density is an input. So fast a quench leaves far more dangling bonds than a real film has, and the composition may really crystallise or unmix. VASP then calculated the cells in r²SCAN+rVV10 at one k-point, without spin. A cell counts as relaxed if no force is over 0.15 eV/Å. A learned potential proposes how the ions follow a strain or a field, and directions in which it slides are pinned. That can leave one cell's modulus a fifth too high. The moduli are Voigt's averages, an upper bound. Neighbours are counted within 0.4 Å of the sum of their covalent radii but not across four-membered rings, and their means are over the atoms other than hydrogen. The mean bond length averages each kind of bond's median, and leaves out bonds to hydrogen. The formation energy is from the elements' crystals and molecules, whose runs had their own cutoff and k-meshes, with no correction. The electrons' responses are plain r²SCAN's. The spectrum is of independent electrons on a finer mesh, with the empty bands raised by HSE06's shift. The index is at 633 nm, from ε∞ in a finite field, with that spectrum's dispersion. A defect's absorption can pull a cell's index below √ε∞.", "check_against_measurements": {"summary": "Against measurements on deposited films, at their measured densities, this method's mean error, and its root-mean-square error in a change, were: Young's modulus 15% high and 31% (9 cases, and 4 with no value); index 31% high and 76% (10 cases, and 7 with no value); dielectric constant κ 4% low and 23% (13 cases, and 1 with no value). Over amorphous materials of all sorts, they were 1% high and 2% for 50 bond lengths, and 1% high and 13% for 53 coordination numbers. The index did no better than predicting no change. No formation energy or thermal conductivity was compared.", "properties": {"Young's modulus": {"bar": "missed, with an error in a change of 31%, against a bar of 22% and 143% for predicting no change", "least_change_taken_as_resolved": "37%"}, "dielectric constant κ": {"bar": "missed, with an error in a change of 23%, against a bar of 15% and 40% for predicting no change", "least_change_taken_as_resolved": "27%"}, "mean bond length": {"bar": "missed, with an error in a change of 2.7% among films, against a bar of 2% and 22% for predicting no change", "least_change_taken_as_resolved": "4%"}, "mean coordination number": {"bar": "missed, with an error in a change of 13% (15% among films), against a bar of 10% and 69% for predicting no change", "least_change_taken_as_resolved": "17%"}}, "failed": {"refractive index": "an error in a change of 76%, against a bar of 3.5% and 18% for predicting no change"}}, "atoms_in_the_cell": {"H": 18, "N": 38, "Si": 56}, "density_g_per_cm3": 2.31, "youngs_modulus_gpa": 119.7, "mean_coordination": 3.617, "mean_bond_length_angstrom": 1.938, "formation_energy_ev_per_atom": -0.55, "pressure_gpa": -1.255, "bulk_modulus_gpa": 77.129, "shear_modulus_gpa": 48.214, "hse06_gap_between_levels_at_gamma_ev": 0.826, "failures": ["It gave no response to a field. Its ε∞ was very uneven or far too large, as a level in the gap can make it, and is left out."], "structure_from_the_learned_potential": {"cubic_cell_side_angstrom": 11.513, "positions_angstrom": {"H": [[5.004, 8.529, 6.636], [8.094, 1.832, 3.061], [9.079, 9.387, 7.113], [9.486, 2.889, 0.063], [3.197, 9.451, 0.046], [2.155, 2.433, 2.35], [9.948, 9.907, 9.188], [4.216, 7.877, 5.115], [8.239, 11.456, 7.978], [0.48, 1.906, 0.356], [5.719, 4.041, 6.735], [2.622, 7.458, 7.514], [9.011, 0.256, 2.927], [1.761, 4.037, 10.103], [3.322, 4.303, 8.299], [6.722, 3.759, 0.784], [6.012, 4.053, 9.226], [3.407, 7.315, 9.252]], "N": [[3.702, 0.225, 3.694], [9.944, 8.958, 10.888], [5.314, 2.082, 5.119], [7.991, 7.165, 0.693], [10.083, 2.189, 4.925], [3.654, 0.362, 0.836], [5.286, 2.11, 2.224], [7.778, 2.415, 6.651], [5.977, 10.95, 2.269], [5.622, 10.443, 8.186], [1.297, 11.005, 10.984], [7.529, 1.238, 0.656], [8.165, 10.051, 0.662], [5.829, 10.876, 10.93], [3.632, 0.28, 9.494], [1.897, 10.273, 5.143], [10.887, 10.887, 4.512], [3.662, 0.362, 6.604], [0.837, 3.581, 7.648], [0.627, 8.101, 9.189], [0.682, 8.003, 0.719], [7.253, 8.587, 9.892], [10.554, 10.383, 8.519], [7.959, 2.381, 9.542], [0.969, 1.306, 9.348], [9.661, 4.192, 7.499], [10.659, 10.157, 1.797], [0.027, 8.699, 6.474], [5.497, 1.812, 8.056], [1.869, 10.179, 2.195], [10.159, 1.691, 8.119], [5.319, 2.108, 10.85], [5.754, 10.699, 5.212], [10.023, 0.446, 11.056], [7.642, 2.424, 3.747], [0.346, 8.432, 3.648], [1.756, 10.429, 8.002], [0.73, 0.975, 6.464]], "Si": [[11.051, 3.537, 4.297], [3.852, 6.106, 0.364], [6.217, 2.403, 0.789], [2.031, 11.303, 6.512], [2.489, 10.597, 0.655], [5.939, 9.677, 6.648], [0.341, 1.941, 7.906], [0.1, 4.802, 0.776], [4.603, 0.336, 8.07], [8.276, 8.927, 4.023], [4.561, 0.557, 10.891], [9.78, 10.555, 3.244], [8.769, 1.718, 11.029], [1.989, 5.638, 3.131], [6.688, 6.918, 9.416], [7.997, 8.738, 6.361], [1.908, 4.501, 8.706], [6.888, 11.111, 0.785], [10.106, 5.087, 2.609], [8.841, 2.744, 8.028], [4.231, 6.344, 2.669], [4.608, 0.498, 5.151], [9.744, 5.856, 8.057], [10.342, 5.726, 10.385], [0.121, 6.764, 4.139], [10.684, 0.668, 5.629], [4.547, 7.582, 10.173], [6.122, 9.841, 3.643], [8.269, 8.572, 11.289], [7.898, 5.853, 1.845], [1.648, 6.53, 0.953], [5.839, 9.614, 9.741], [9.128, 6.771, 4.032], [7.813, 5.282, 5.255], [2.79, 10.234, 3.669], [0.349, 9.4, 8.053], [1.965, 11.413, 9.41], [5.976, 2.817, 3.642], [9.671, 0.055, 7.622], [1.493, 6.822, 8.246], [6.194, 2.602, 9.444], [11.452, 6.867, 6.507], [7.688, 6.614, 7.248], [8.065, 5.759, 11.035], [8.499, 2.903, 5.138], [4.595, 0.534, 2.27], [11.265, 7.872, 10.718], [0.352, 9.529, 4.998], [6.041, 2.605, 6.623], [0.499, 9.122, 2.039], [4.279, 8.397, 3.725], [6.16, 5.209, 3.482], [0.208, 0.877, 10.86], [9.817, 10.413, 0.326], [11.19, 4.391, 6.632], [1.159, 3.518, 2.561]]}}, "structure_relaxed_by_dft": {"cubic_cell_side_angstrom": 11.513, "positions_angstrom": {"H": [[4.948, 8.573, 6.647], [7.99, 1.651, 3.217], [9.094, 9.358, 7.075], [9.494, 2.91, 0.059], [3.21, 9.438, 0.039], [2.146, 2.431, 2.321], [9.958, 9.892, 9.209], [4.241, 7.914, 5.127], [8.229, 11.449, 7.958], [0.501, 1.938, 0.354], [5.683, 4.05, 6.734], [2.658, 7.413, 7.599], [8.981, 0.239, 2.951], [1.74, 4.006, 10.076], [3.305, 4.307, 8.262], [6.75, 3.79, 0.8], [6.01, 4.06, 9.193], [3.379, 7.391, 9.334]], "N": [[3.699, 0.227, 3.695], [9.956, 8.969, 10.897], [5.314, 2.084, 5.111], [8.021, 7.189, 0.728], [10.07, 2.166, 4.931], [3.652, 0.367, 0.835], [5.286, 2.123, 2.221], [7.765, 2.43, 6.653], [5.977, 10.966, 2.269], [5.635, 10.447, 8.194], [1.305, 11.018, 10.989], [7.524, 1.257, 0.65], [8.176, 10.08, 0.653], [5.831, 10.904, 10.935], [3.629, 0.284, 9.491], [1.883, 10.264, 5.137], [10.868, 10.859, 4.531], [3.662, 0.345, 6.602], [0.815, 3.587, 7.617], [0.642, 8.1, 9.217], [0.69, 7.998, 0.716], [7.247, 8.58, 9.915], [10.524, 10.339, 8.483], [7.958, 2.389, 9.538], [0.962, 1.297, 9.332], [9.671, 4.19, 7.457], [10.667, 10.165, 1.801], [0.043, 8.646, 6.472], [5.496, 1.806, 8.054], [1.882, 10.169, 2.191], [10.154, 1.683, 8.11], [5.316, 2.13, 10.854], [5.762, 10.705, 5.212], [10.035, 0.465, 11.053], [7.653, 2.474, 3.712], [0.342, 8.422, 3.632], [1.751, 10.414, 8.0], [0.721, 0.954, 6.468]], "Si": [[11.081, 3.481, 4.277], [3.88, 6.032, 0.339], [6.222, 2.432, 0.792], [2.03, 11.286, 6.51], [2.501, 10.587, 0.65], [5.932, 9.68, 6.653], [0.335, 1.94, 7.895], [0.076, 4.803, 0.732], [4.605, 0.329, 8.069], [8.261, 8.906, 3.991], [4.557, 0.578, 10.89], [9.774, 10.537, 3.246], [8.771, 1.736, 11.032], [2.025, 5.642, 3.141], [6.654, 6.919, 9.429], [7.99, 8.725, 6.339], [1.888, 4.504, 8.688], [6.896, 11.135, 0.784], [10.167, 5.112, 2.644], [8.842, 2.745, 8.02], [4.252, 6.388, 2.649], [4.608, 0.5, 5.149], [9.73, 5.856, 8.02], [10.311, 5.714, 10.362], [0.131, 6.735, 4.087], [10.68, 0.652, 5.638], [4.544, 7.622, 10.218], [6.108, 9.858, 3.642], [8.28, 8.591, 11.3], [7.938, 5.855, 1.846], [1.66, 6.518, 0.971], [5.821, 9.62, 9.766], [9.195, 6.778, 4.131], [7.802, 5.282, 5.258], [2.792, 10.231, 3.671], [0.349, 9.372, 8.051], [1.965, 11.405, 9.404], [5.97, 2.84, 3.641], [9.664, 0.054, 7.628], [1.474, 6.805, 8.262], [6.19, 2.608, 9.439], [11.469, 6.803, 6.525], [7.653, 6.609, 7.253], [8.059, 5.786, 11.03], [8.49, 2.923, 5.135], [4.587, 0.55, 2.271], [11.262, 7.862, 10.723], [0.347, 9.498, 5.001], [6.026, 2.613, 6.624], [0.506, 9.118, 2.032], [4.281, 8.42, 3.731], [6.178, 5.231, 3.477], [0.224, 0.901, 10.863], [9.832, 10.431, 0.323], [11.189, 4.376, 6.548], [1.164, 3.531, 2.521]]}}, "run_times": ["melt and quenches on learned NEPs in LAMMPS, and an anneal on PET-MAD-S 1.6, 6 runs (112 atoms): 2,759 to 3,223 s each on 4 vCPUs (Intel Xeon).", "r²SCAN+rVV10 relaxation in VASP, 6 runs (112 atoms): 344 to 1,599 s each on 16 vCPUs (AMD EPYC, Intel Xeon).", "r²SCAN response to a field in VASP, 4 runs (112 atoms): 953 to 2,195 s each on 16 vCPUs (AMD EPYC, Intel Xeon).", "r²SCAN+rVV10 force constants in VASP, 4 runs (112 atoms): 512 to 578 s each on 16 vCPUs (AMD EPYC, Intel Xeon).", "r²SCAN+rVV10 elastic constants in VASP, 6 runs (112 atoms): 909 to 1,390 s each on 16 vCPUs (AMD EPYC, Intel Xeon).", "HSE06 levels in VASP, 4 runs (112 atoms): 105 to 166 s each on 16 vCPUs (AMD EPYC, Intel Xeon).", "r²SCAN optical spectrum in VASP, 4 runs (112 atoms): 416 to 792 s each on 16 vCPUs (AMD EPYC).", "r²SCAN response to a field in VASP (again, by damped steps, as the Born charges had missed their sum rule), 2 runs (112 atoms): 2,310 to 3,801 s each on 16 vCPUs (AMD EPYC, Intel Xeon)."]}